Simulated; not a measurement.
{"reaction": "YCl3(NH3) → YCl3 + NH3", "what": "Loss of NH3 from amminetrichloroyttrium as a neutral molecule, in the gas", "ligands": {"NH3": "ammine"}, "about": "Each species is calculated as one uncharged molecule in vacuum, in its lowest form found, whatever its form in a real solid, liquid or vapour. Molecules are chosen to fill series, and some have never been made.", "series": ["Loss of NH3 from MCl3(NH3) as a neutral molecule, in the gas", "Loss of L from YCl3L as a neutral molecule, in the gas"], "method": {"program": "The DFT code, in Gaussian basis sets, with all electrons and scalar relativity (X2C).", "structures": "Shapes, conformers and spins were searched with the learned potential OrbMol-v2. The lowest few of each spin were then relaxed in PBE0-D3(BJ), which also gave the harmonic vibrations. That used x2c-TZVPPall on C and H, and the energies' basis on other atoms.", "energies": "Single points on those structures, each with a search for lower electronic states, in x2c-TZVPPall (quadruple zeta from K on) with added diffuse functions, and with no counterpoise correction. Open shells are unrestricted, and so is a singlet where that lowers it. Each species has the spin that is lowest in ωB97M-V, which is the main method. ωB97M(2) is a double hybrid.", "CCSD(T)": "On restricted Hartree–Fock orbitals, in x2c-TZVPPall, plus MP2's change on going to x2c-QZVPPall with added diffuse functions. Hf to Hg instead have cc-pwCVTZ-PP and cc-pwCVQZ-PP, with core potentials. The valence is correlated, with any shells just under it, and the rest is frozen. It isn't extrapolated to a complete basis.", "thermal_terms": "An ideal gas at 1 bar, of rigid rotors with PBE0-D3(BJ)'s unscaled harmonic vibrations. The entropy of modes under about 100 cm⁻¹ is damped by Grimme's formula. Only one conformer counts, so entropies and free energies of floppy molecules are rough. All the methods share these terms, and the spin–orbit shift.", "charges_and_bond_orders": "Intrinsic charges and spin populations come from the DFT code's own form of intrinsic atomic orbitals, and bond orders are Wiberg–Mayer indices in similar orbitals.", "spin_orbit_coupling": "Its shift is that of self-consistent two-component PBE0, in a triple-zeta basis with spin–orbit core potentials on heavy atoms. A light degenerate radical has its first-order lowering instead, and a free F, Cl or Br atom has its hydride's shift plus that lowering (an atom's from the DFT code's built-in PBE atom)."}, "check_against_measurements": "This reaction counts as unchecked, as the check had too few cases like it. On 25 measured binding enthalpies of neutral ligands (mostly CO on transition metals, and amines and ethers on group 13), ωB97M-V is off by a mean of 13 kJ/mol (12%), and misses the marks that were set beforehand.", "check_of_the_search": "Of 139 random reactions that were searched again, with 2.5 times the effort and other random starts, 0 of 263 species and 2 of 32 saddles came out over 4 kJ/mol lower. The largest fall in a barrier was 41 kJ/mol (13%). The reaction enthalpies moved by a mean of 0.1 kJ/mol (0.04%). That leaves out 1 whose repeat hadn't ended.", "products_less_reactants": {"enthalpy_at_298_K_kJ_per_mol": {"ωB97M-V": 142.7, "PBE0-D3(BJ)": 142.1, "r²SCAN-D4": 141.9, "ωB97M(2)": 144.5, "CCSD(T)": 145.1}, "agreement": "The 5 values agree on its sign. They span 3 kJ/mol, or 2% of ωB97M-V's.", "its_parts_kJ_per_mol": {"ωB97M-V electronic energy": 150.9, "spin–orbit shift": 0.0, "PBE0-D3(BJ) zero-point energy": -9.8, "heating to 298 K": 1.6}, "PBE0-D3(BJ)_entropy_at_298_K_J_per_mol_K": 130, "ωB97M-V_Gibbs_energy_at_1_bar_kJ_per_mol": {"298 K": 104, "500 K": 76, "700 K": 48}, "D3(BJ)_dispersion's_part_of_PBE0's_value_kJ_per_mol": 8.2}, "the_broken_bond_in_PBE0-D3(BJ)": {"ligand": "NH3", "distances_Å": {"Y–N": 2.421}, "bond_order": 0.42, "relaxed_force_constant_N_per_m": 94, "ligand's_intrinsic_charge_e": 0.2, "ligand's_Bader_charge_e": 0.09, "electronic_energy_to_part_the_unrelaxed_fragments_kJ_per_mol": 153, "their_relaxation_afterwards_kJ_per_mol": {"the rest": -2, "the ligand": 0}}, "ceilings_on_the_rate": {"method": "A rough ceiling, as no path was searched: the equilibrium constant, times the rate at which the two products would rejoin if every collision of hard spheres 5 Å across did so, and at most kT/h. A barrier to rejoining, a change of spin or the need to line up makes the real rate lower, perhaps by powers of ten. It's the forward rate alone, in the high-pressure limit, so a small molecule at a reactor's pressure can be far slower, and a surface far faster. The rates aren't checked against measurements, and an error of 10 kJ/mol changes one 8-fold at 300 °C. The methods share their entropies, whose error can be tenfold too, and isn't in the spread.", "200 °C": {"log10_of_the_rate_per_s": {"ωB97M-V": 1.2, "PBE0-D3(BJ)": 1.3, "r²SCAN-D4": 1.3, "ωB97M(2)": 1.0, "CCSD(T)": 1.0}, "spread_across_methods_in_powers_of_ten": 0.4, "in_ωB97M-V": {"set_by": "the products' parting", "ΔH_kJ_per_mol": 141, "log10_of_the_prefactor_of_exp(−ΔH/RT)_per_s": 16.8}}, "300 °C": {"log10_of_the_rate_per_s": {"ωB97M-V": 4.0, "PBE0-D3(BJ)": 4.0, "r²SCAN-D4": 4.1, "ωB97M(2)": 3.8, "CCSD(T)": 3.8}, "spread_across_methods_in_powers_of_ten": 0.3, "in_ωB97M-V": {"set_by": "the products' parting", "ΔH_kJ_per_mol": 140, "log10_of_the_prefactor_of_exp(−ΔH/RT)_per_s": 16.7}}, "400 °C": {"log10_of_the_rate_per_s": {"ωB97M-V": 5.9, "PBE0-D3(BJ)": 6.0, "r²SCAN-D4": 6.0, "ωB97M(2)": 5.8, "CCSD(T)": 5.7}, "spread_across_methods_in_powers_of_ten": 0.3, "in_ωB97M-V": {"set_by": "the products' parting", "ΔH_kJ_per_mol": 138, "log10_of_the_prefactor_of_exp(−ΔH/RT)_per_s": 16.6}}}, "species": [{"species": "YCl3(NH3)", "name": "amminetrichloroyttrium", "formula": "H3Cl3NY", "spin": "singlet", "starts_relaxed": {"by the learned potential": 32, "by DFT, until clearly higher": 4}, "in_PBE0-D3(BJ)": {"bonds_to_the_centre": [{"ligand": "Cl", "count": 3, "distances_Å": {"Y–Cl": 2.46}, "bond_order": 0.88, "relaxed_force_constant_N_per_m": 172, "ligand's_intrinsic_charge_e": -0.47}, {"ligand": "NH3", "count": 1, "distances_Å": {"Y–N": 2.421}, "bond_order": 0.42, "relaxed_force_constant_N_per_m": 94, "ligand's_intrinsic_charge_e": 0.2}], "angles_degrees": {"Cl–Y–Cl": [119], "Cl–Y–N": [95]}, "centre's_charge_e": {"intrinsic": 1.22, "Bader": 2.14}, "dipole_moment_D": 4.99, "highest_filled_level_eV": -8.6, "orbital_gap_eV": 7.24, "zero_point_energy_kJ_per_mol": 108.2, "entropy_at_298_K_J_per_mol_K": 402, "strongest_harmonic_infrared_bands_[cm⁻¹,km/mol]": [[359, 214], [536, 106], [1214, 212], [1653, 38], [3603, 84]], "atoms_Å": "Y 0.000 0.000 0.000; Cl -0.052 -2.455 -0.145; Cl -1.871 1.302 -0.925; Cl 1.565 1.085 1.557; N 1.417 0.293 -1.941; H 0.956 0.857 -2.649; H 2.286 0.758 -1.698; H 1.654 -0.597 -2.366"}}, {"species": "YCl3", "name": "yttrium trichloride", "formula": "Cl3Y", "spin": "singlet", "starts_relaxed": {"by the learned potential": 16, "by DFT, until clearly higher": 3}, "in_PBE0-D3(BJ)": {"bonds_to_the_centre": [{"ligand": "Cl", "count": 3, "distances_Å": {"Y–Cl": 2.431}, "bond_order": 0.94, "relaxed_force_constant_N_per_m": 194, "ligand's_intrinsic_charge_e": -0.43}], "angles_degrees": {"Cl–Y–Cl": [120]}, "centre's_charge_e": {"intrinsic": 1.31, "Bader": 2.16}, "dipole_moment_D": 0.02, "highest_filled_level_eV": -9.13, "orbital_gap_eV": 6.29, "zero_point_energy_kJ_per_mol": 7.8, "entropy_at_298_K_J_per_mol_K": 340, "strongest_harmonic_infrared_bands_[cm⁻¹,km/mol]": [[384, 279]], "atoms_Å": "Y 0.000 0.000 0.000; Cl -0.500 -0.157 -2.374; Cl 1.723 1.524 0.785; Cl -1.231 -1.362 1.593"}}, {"species": "NH3", "name": "ammonia", "formula": "H3N", "smiles": "N", "spin": "singlet"}], "run_times": ["search over shapes, conformers and spins, with the learned potential OrbMol-v2, 3 runs (4 to 8 atoms): 11 to 38 s each on 4 vCPUs (AMD EPYC).", "PBE0-D3(BJ) relaxations and vibrations, in the DFT code, 3 runs (4 to 8 atoms): 7 to 614 s each on 4 vCPUs (AMD EPYC).", "single points in four functionals, with PBE0's charges and bond orders, in the DFT code, 3 runs (4 to 8 atoms): 15 to 88 s each on 4 vCPUs (AMD EPYC).", "PBE0 single points without and with spin–orbit coupling, in the DFT code, 3 runs (4 to 8 atoms): 3 to 11 s each on 4 vCPUs (AMD EPYC).", "CCSD(T) in a triple-zeta basis, and MP2 in a quadruple-zeta one, in the DFT code (8 atoms): 39 s on 16 vCPUs (AMD EPYC).", "CCSD(T) in a triple-zeta basis, and MP2 in a quadruple-zeta one, in the DFT code (4 atoms): 13 s on 8 vCPUs (AMD EPYC).", "CCSD(T) in a triple-zeta basis, and MP2 in a quadruple-zeta one, in the DFT code (4 atoms): 3 s on 4 vCPUs (AMD EPYC).", "PBE0-D3(BJ) single points of the two unrelaxed fragments, in the DFT code (4 atoms): 8 s on 4 vCPUs (AMD EPYC)."]}